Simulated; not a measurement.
{"formula": "Ti2CoIr", "space_group": "P4/mmm", "property": "relaxed structure and formation energy", "method": {"name": "r²SCAN", "program": "dft", "known_error": "On magnetic metals in our tests, it missed measured formation enthalpies by 0.08 eV per atom and volumes by 2% on average. Its competing phases and elements may have used any of our builds. Put on one zero, their energies agreed within 0.13 meV per atom in nine of ten, but about one magnetic run in fifty ended in another state."}, "notes": ["A learned potential took the relaxation's first steps, and DFT finished it. No distortion of lower symmetry was looked for, except any that an order of spins or orbitals brings, so the crystal may be unstable against one.", "The values with spin–orbit coupling rest on a further run, with no atom moved and the spins started along c. All the others leave it out.", "The hull is built from a list of measured and predicted phases of these elements, in the same method. Most of those were relaxed by a learned potential and then loosely by DFT, which in a few left the potential's cell as it was.", "In our tests the cohesive energies of 22 transition metals missed by 0.4 eV per atom on average, and a compound carries its elements' errors in proportion.", "The states at the Fermi level are averaged over about 0.1 eV.", "The formation energy is relative to ω-Ti (lower in r²SCAN than its usual form), ferromagnetic fcc Co (lower in r²SCAN than its usual form) and fcc Ir.", "r²SCAN puts the magnetic metals Cr, Fe and Co too low in energy beside many of their compounds, so one that has been made can seem unstable, most of all where that element is among its competing phases. In our tests, the formation energies of CoSb, Co₂P, Zr₂Co, HfCo₂, FeGe, FeSi and Cr₃Si lay about 0.1 to 0.2 eV per atom above measured ones, but those of Pt's alloys with Cr or Fe (CrPt₃, FePt, FePt₃ and Fe₃Pt) lay about as far below.", "r²SCAN can give a metal moments that are too large, or that the real one lacks, and can choose the wrong order."], "values": {"formation_energy_eV_per_atom": -0.719, "energy_above_hull_meV_per_atom": 14, "cohesive_energy_eV_per_atom": 6.02, "band_gap_eV": 0.0, "states_at_fermi_level_per_eV_per_atom": 0.58, "unenhanced_sommerfeld_coefficient_mJ_per_K2_per_mol_of_atoms": 1.37, "density_g_per_cm3": 10.1, "volume_Å3_per_atom": 14.26, "magnetic_order": "ferromagnetic", "kind_of_order_is_decided_in_this_method": true, "net_moment_μB_per_formula_unit": 1.75, "formation_energy_with_spin_orbit_eV_per_atom": -0.72, "band_gap_with_spin_orbit_eV": 0.0, "states_at_fermi_level_with_spin_orbit_per_eV_per_atom": 0.58, "dimensions_of_bonding": 3, "is_polar": false, "nearest_neighbours_Å": {"Ti–Co": 2.65, "Ti–Ir": 2.65}, "neighbours": {"Ti": "4 Co at 2.65 Å, 4 Ir at 2.65 Å and 6 Ti (2 at 3.01 and 4 at 3.08 Å)", "Co": "8 Ti at 2.65 Å, 2 Co at 3.01 Å and 4 Ir at 3.08 Å", "Ir": "8 Ti at 2.65 Å, 2 Ir at 3.01 Å and 4 Co at 3.08 Å"}, "lowest_mixture_of_other_formulas": [{"formula": "TiCo", "space_group": "Pm-3m", "share_of_atoms": 0.5, "formation_energy_eV_per_atom": -0.408, "structure_is_from": "the Materials Project"}, {"formula": "TiIr", "space_group": "Cmmm", "share_of_atoms": 0.5, "formation_energy_eV_per_atom": -0.957, "structure_is_from": "OQMD"}], "energy_above_that_mixture_meV_per_atom": -37}, "structure": {"cell": {"a": 4.353, "c": 3.012}, "sites": [["Ti", "2e", 0, 0.5, 0.5], ["Co", "1a", 0, 0, 0], ["Ir", "1c", 0.5, 0.5, 0]], "relaxed_in": "r²SCAN", "before_relaxation": {"source": "a calculated one from the Open Quantum Materials Database", "space_group": "P4/mmm", "cell": {"a": 4.335, "c": 3.026}, "sites": [["Ti", "2e", 0, 0.5, 0.5], ["Co", "1a", 0, 0, 0], ["Ir", "1c", 0.5, 0.5, 0]]}}, "notes_on_the_results": {"notes": ["The crystal lies 14 meV per atom above another structure of this formula, one from the Materials Project in space group Fm-3m. That structure has a formation energy of −0.734 eV per atom and 14.2 Å³ per atom, and is listed with 4 atoms in its primitive cell. On its own mesh of k-points, that structure's gap is zero in r²SCAN."]}, "run_times": {"relaxation_and_ground_state": ["The learned potential PET-OMat, first guess at the structure, which DFT may not use (4 atoms): 7 s on 4 vCPUs (AMD EPYC).", "r²SCAN single point, 12 runs: from 6 s (4 atoms, 160 k-points, spin-polarised) to 74 s (16 atoms, 128 k-points, spin-polarised, light settings) on 4 vCPUs (Intel Xeon), summing to 5.4 min.", "r²SCAN single point, 2 runs (spin-polarised): 30 s (8 atoms, 1,792 k-points) and 80 s (16 atoms, 896 k-points) on 16 vCPUs (Intel Xeon).", "r²SCAN relaxation (4 atoms, 648 k-points, spin-polarised, 6 steps): 25 s on 4 vCPUs (Intel Xeon).", "r²SCAN relaxation, 6 runs (spin-polarised): from 14 s (8 atoms, 324 k-points, 5 steps) to 45 s (8 atoms, 1,792 k-points, 4 steps) on 16 vCPUs (Intel Xeon), summing to 2.6 min.", "r²SCAN single point with band energies (4 atoms, 3,584 k-points, bands at 344 k-points, spin-polarised): 11 s on 16 vCPUs (Intel Xeon).", "r²SCAN single point with density of states (4 atoms, 2,662 k-points, spin-polarised): 36 s on 4 vCPUs (Intel Xeon).", "r²SCAN+SOC single point with density of states (4 atoms, 2,662 k-points): 46 s on 16 vCPUs (Intel Xeon).", "Together these used 1.9 vCPU-hours."]}}